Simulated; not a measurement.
{"formula": "YZnAsO", "space_group": "P4/nmm", "property": "Seebeck coefficient against doping and temperature", "of": {"carriers": "holes"}, "method": {"name": "Boltzmann equation at a constant relaxation time, on HSE06's bands with spin–orbit coupling, as our own script fitted them to its levels and r²SCAN's", "program": "The DFT code and BoltzTraP2 26.3.1"}, "notes": ["BoltzTraP2 interpolated the bands from 544 k-points that symmetry leaves distinct, and misses further points near the edges by about 4 meV.", "Each mass is that of one parabolic band with as many holes and the same conductivity or Seebeck coefficient.", "While one sign of carrier conducts, the coefficient depends on how the relaxation time changes with energy, and not on its length. The second set of values has scattering in proportion to the density of states, which in doped crystals missed measurements by more, nearly always falling short, and sometimes had the wrong sign.", "The highest power factor is sought among the dopings of 10¹⁷ to 10²¹ per cm³ that give the coefficient the carriers' own sign, and leave the Fermi level within 0.5 eV of the gap.", "Doping only moves the Fermi level in the static crystal's bands, which is crude at 10²¹ per cm³. Phonon drag and polarons are left out, and whether the crystal can be so doped or so heated isn't calculated.", "The remaining notes are on the crystal's structure and ground state.", "The gap in r²SCAN is typically 20 to 30% too narrow, by our tests."], "caution": "Some of these results are doubtful; see the notes after them.", "structure": {"origin_choice": 2, "cell": {"a": 3.938, "c": 8.88}, "sites": [["Y", "2c", 0.25, 0.25, 0.3783], ["Zn", "2a", 0.75, 0.25, 0], ["As", "2c", 0.25, 0.25, 0.8197], ["O", "2b", 0.75, 0.25, 0.5]], "relaxed_in": "r²SCAN", "starting_structure": "a calculated one from the Materials Project"}, "values": {"net_doping_per_cm3": [1e+18, 1e+19, 1e+20, 1e+21], "seebeck_coefficient_microvolt_per_K": {"300 K": [532, 346, 193, 59], "600 K": [665, 467, 276, 102], "900 K": [714, 516, 320, 132]}, "seebeck_coefficient_with_scattering_by_density_of_states_microvolt_per_K": {"300 K": [368, 185, 82, 49], "600 K": [542, 348, 184, 92], "900 K": [639, 443, 259, 122]}, "seebeck_coefficient_by_axis_microvolt_per_K": {"a": {"300 K": [533, 347, 195, 61], "600 K": [668, 470, 279, 105], "900 K": [717, 519, 322, 134]}, "c": {"300 K": [517, 329, 167, -2], "600 K": [612, 414, 219, 20], "900 K": [644, 446, 247, 42]}}, "conductivity_over_relaxation_time_1e18_per_ohm_m_s": {"300 K": [0.063, 0.62, 6.1, 56], "600 K": [0.059, 0.59, 5.9, 55], "900 K": [0.057, 0.57, 5.7, 54]}, "conductivity_over_relaxation_time_by_axis_1e18_per_ohm_m_s": {"a": {"300 K": [0.088, 0.87, 8.5, 82], "600 K": [0.084, 0.84, 8.4, 81], "900 K": [0.082, 0.82, 8.2, 79]}, "c": {"300 K": [0.013, 0.13, 1.2, 5.3], "600 K": [0.0093, 0.093, 0.87, 4.3], "900 K": [0.0067, 0.067, 0.63, 3.5]}}, "undoped_seebeck_coefficient_microvolt_per_K": {"900 K": 122}, "undoped_seebeck_coefficient_with_scattering_by_density_of_states_microvolt_per_K": {"900 K": -576}, "undoped_seebeck_coefficient_by_axis_microvolt_per_K": {"a": {"900 K": 188}, "c": {"900 K": -602}}, "undoped_conductivity_over_relaxation_time_1e18_per_ohm_m_s": {"900 K": 0.00029}, "undoped_conductivity_over_relaxation_time_by_axis_1e18_per_ohm_m_s": {"a": {"900 K": 0.0004}, "c": {"900 K": 7.3e-05}}, "undoped_carriers_of_each_sign_per_cm3": {"900 K": 2800000000000000.0}, "fermi_level_below_the_valence_band_top_eV": {"300 K": [-0.07, -0.01, 0.07, 0.22], "600 K": [-0.23, -0.11, 0.02, 0.21], "900 K": [-0.41, -0.24, -0.05, 0.19]}, "conductivity_mass_in_electron_masses": {"300 K": [0.45, 0.45, 0.46, 0.5], "600 K": [0.48, 0.48, 0.48, 0.51], "900 K": [0.5, 0.5, 0.5, 0.52]}, "seebeck_mass_in_electron_masses": {"300 K": [1.4, 1.5, 1.9, 2.0], "600 K": [1.9, 1.9, 1.9, 1.9], "900 K": [1.8, 1.8, 1.8, 1.7]}, "highest_power_factor_over_relaxation_time_1e10_W_per_m_K2_s": {"300 K": 27, "600 K": 65, "900 K": 98}, "doping_at_that_power_factor_per_cm3": {"300 K": 3e+20, "600 K": 5e+20, "900 K": 7e+20}, "seebeck_coefficient_at_that_power_factor_microvolt_per_K": {"300 K": 128, "600 K": 151, "900 K": 165}, "gap_of_these_bands_eV": 1.7}, "ground_state": {"method": "r²SCAN", "program": "dft", "energy_above_hull_meV_per_atom": 0, "magnetic_order": "none"}, "notes_on_the_results": {"notes": ["The bands are r²SCAN's, corrected by a fit to HSE06's own levels at 62 k-points. Near the edges the fit misses a point that is left out of it by about 12 meV, on average.", "The bands have a gap of 1.70 eV, against a gap of 1.53 eV in r²SCAN with spin–orbit coupling.", "Within 0.3 eV of their top, the valence bands have maxima at Γ (one valley) and at Γ (one valley, 0.17 eV lower). Near the conduction band's bottom the fit misses one of HSE06's own levels by 36 meV.", "The undoped values hang on the gap, and the coefficient above all on the assumption that electrons and holes have the same relaxation time. At 900 K the two sets disagree even in its sign, so the bands alone don't settle it. At 900 K they hold only for a perfect crystal, since a real one's defects can outnumber so few carriers. At 900 K the coefficient can be tens of μV/K off, since the sums count no state over 18 kT from the Fermi level. At 300 and 600 K the gap is too wide for the sums to give them.", "The values without an axis are for grains of all orientations side by side. It can conduct under 5% as well along c as it does at best, so the coefficient there is of little use."], "on_the_method": {"known_error": "In our only tests with gaps over 1 eV in r²SCAN, on three oxides and TiCoSb, whose gaps reach 2.2 eV, it fell short of all 14 measured coefficients, typically by a third."}}, "run_times": {"this_property": ["r²SCAN+SOC single point with band energies, 7 runs (8 atoms, 64 k-points): from 7 s (bands at 31 k-points) to 22 s (bands at 139 k-points) on 16 vCPUs (AMD EPYC), summing to 1.8 min.", "r²SCAN+SOC single point with band energies, 2 runs (8 atoms, 64 k-points): 13 s (bands at 7 k-points) and 14 s (bands at 10 k-points) on 4 vCPUs (AMD EPYC).", "Gaussian-process model of a hybrid's correction to the bands, 4 runs: 2 s each on 4 vCPUs (Intel Xeon), summing to 8 s.", "HSE06+SOC single point with band energies, 3 runs (8 atoms, 36 k-points, light settings): from 65 s (bands at 16 k-points) to 74 s (bands at 20 k-points) on 16 vCPUs (AMD EPYC), summing to 3.5 min.", "BoltzTraP2, band interpolation and Boltzmann transport (8 atoms, 7 bands, 544 irreducible k-points): 16 s on 4 vCPUs (Intel Xeon).", "BoltzTraP2, band interpolation and search for valleys (8 atoms, 7 bands, 544 irreducible k-points): 16 s on 4 vCPUs (Intel Xeon).", "Together these used 88 vCPU-minutes."]}}